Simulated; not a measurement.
{"material": "amorphous Si₀.₅Ti₀.₅O₁.₂₂N₀.₅₂ on 4H-SiC", "family": "amorphous insulators on GaN and silicon carbide", "design": {"channel": "4H-SiC", "host": "Si", "guest": "Ti", "share": 0.5, "nitrogen": 0.3}, "what": "one periodic stack of amorphous Si₀.₅Ti₀.₅O₁.₂₂N₀.₅₂ and 4H-SiC(0001), with two interfaces", "formula": "Ti20C120H24N24O56Si140", "method": "Quenched from the melt with the learned potential PET-MAD, and partly relaxed in r²SCAN with the channel's inner planes held. The barriers use this stack's line-up, HSE06 edges for the channel, and dielectric-dependent PBE0 edges for the vibrating glass. The channel is two mirrored halves, whose backs are capped with hydrogen and face each other across a gap.", "check_against_measurements": {"summary": "Barriers for holes were compared with 18 photoemission values from three groups, mostly of simple oxides on GaN. A change of insulator within one group's values was 0.63 eV off, against 1.03 eV for predicting no change, but among the metal oxides alone it was hardly better than predicting no change. Barriers for electrons failed the same check (1.6 eV off, no better than no change), and oxynitrides, the interface's own dipole and the other properties are unchecked.", "properties": {"barrier for holes": {"bar": "missed, with an error in a change of 0.63 eV, where 0.5 was allowed and predicting no change gives 1.03", "least_change_taken_as_resolved": "0.65 eV"}}, "failed": {"barrier for electrons": "an error in a change of 1.63 eV, against a bar of 0.50 and 1.60 for predicting no change"}}, "known_limit": "Against 12 measured cases on GaN and SiC, ten of this method's conduction edges were within about 0.8 eV, as often high as low. MgO's was about 3 eV too low, and that of an oxide of Al and Ti 1.5 eV too high. So a change in the barrier for electrons between insulators was no better than predicting none.", "caveats": ["By our own rule, a cell is partly crystallised if its cations' strongest Bragg peak is over half a perfect crystal's. Glassy ones have 0.15 to 0.4 of it, and some lie between.", "The hybrid's gaps of these glasses can miss those of real films by about 2 eV either way. Silica's is 9.9 eV against a measured 8.9 (Afanas'ev and Stesmans, 2000), and MgO's barriers on GaN are 2.3 eV for holes and 0.1 for electrons, against a measured 1.2 and 2.8 (Supardan and colleagues, 2019)."], "against_photoemission": "This very pair wasn't compared. In the check's SiO₂ on 4H-SiC, the insulator's conduction edge over the channel's valence edge is 0.13 eV above one group's measured value, and the barrier for holes is 0.88 eV above one group's measured value. Nitrogen moves the valence edge, and this design may miss by another amount.", "quench_ps": 13.8, "partly_crystallised": false, "strongest_bragg_peak_of_the_cations": 0.186, "barriers_ev": {"electrons": 0.303, "holes": 1.131}, "r2scan_gap_at_one_k_point_ev": 2.04, "largest_force_left_ev_angstrom": 0.286, "structure_from_learned_potential": {"lattice_angstrom": [[9.228, 5.328, 0.0], [-9.228, 5.328, 0.0], [0.0, 0.0, 44.766]], "sites_fractional": [["Si", 0.9956, 0.4927, 0.6156], ["Si", 0.1592, 0.8283, 0.6125], ["Si", 0.0033, 0.0099, 0.6133], ["Si", 0.1747, 0.3398, 0.6116], ["Si", 0.3359, 0.6712, 0.6109], ["Si", 0.3343, 0.1709, 0.6127], ["Si", 0.504, 0.5065, 0.6102], ["Si", 0.6707, 0.8378, 0.6115], ["Si", 0.4871, 0.9889, 0.6128], ["Si", 0.6615, 0.3302, 0.6125], ["Si", 0.8349, 0.6664, 0.611], ["Si", 0.8329, 0.1664, 0.612], ["C", 0.1627, 0.663, 0.5989], ["C", 0.3274, 0.0, 0.5989], ["C", 0.1707, 0.1718, 0.5983], ["C", 0.3356, 0.5043, 0.5969], ["C", 0.5023, 0.8349, 0.5972], ["C", 0.4995, 0.3351, 0.5979], ["C", 0.6706, 0.6704, 0.597], ["C", 0.8358, 0.0038, 0.5978], ["C", 0.6612, 0.1619, 0.5997], ["C", 0.8324, 0.4964, 0.5991], ["C", 0.9987, 0.8379, 0.5988], ["C", 0.002, 0.333, 0.5993], ["Si", 0.1652, 0.6653, 0.5565], ["Si", 0.332, 0.0, 0.5563], ["Si", 0.1675, 0.1675, 0.5559], ["Si", 0.3334, 0.5007, 0.5553], ["Si", 0.5006, 0.8339, 0.5555], ["Si", 0.4998, 0.3334, 0.5557], ["Si", 0.6674, 0.6674, 0.5554], ["Si", 0.8339, 0.0007, 0.5558], ["Si", 0.6653, 0.1653, 0.5565], ["Si", 0.8334, 0.4991, 0.5564], ["Si", 0.9998, 0.8346, 0.5562], ["Si", 0.0007, 0.3338, 0.5564], ["C", 0.1667, 0.5, 0.542], ["C", 0.3333, 0.8333, 0.542], ["C", 0.1667, 1.0, 0.542], ["C", 0.3333, 0.3333, 0.542], ["C", 0.5, 0.6667, 0.542], ["C", 0.5, 0.1667, 0.542], ["C", 0.6667, 0.5, 0.542], ["C", 0.8333, 0.8333, 0.542], ["C", 0.6667, 1.0, 0.542], ["C", 0.8333, 0.3333, 0.542], ["C", 0.0, 0.6667, 0.542], ["C", 0.0, 0.1667, 0.542], ["Si", 0.1667, 0.5, 0.4997], ["Si", 0.3333, 0.8333, 0.4997], ["Si", 0.1667, 1.0, 0.4997], ["Si", 0.3333, 0.3333, 0.4997], ["Si", 0.5, 0.6667, 0.4997], ["Si", 0.5, 0.1667, 0.4997], ["Si", 0.6667, 0.5, 0.4997], ["Si", 0.8333, 0.8333, 0.4997], ["Si", 0.6667, 1.0, 0.4997], ["Si", 0.8333, 0.3333, 0.4997], ["Si", 0.0, 0.6667, 0.4997], ["Si", 0.0, 0.1667, 0.4997], ["C", 0.1667, 0.6667, 0.4856], ["C", 0.3333, 0.0, 0.4856], ["C", 0.1667, 0.1667, 0.4856], ["C", 0.3333, 0.5, 0.4856], ["C", 0.5, 0.8333, 0.4856], ["C", 0.5, 0.3333, 0.4856], ["C", 0.6667, 0.6667, 0.4856], ["C", 0.8333, 0.0, 0.4856], ["C", 0.6667, 0.1667, 0.4856], ["C", 0.8333, 0.5, 0.4856], ["C", 0.0, 0.8333, 0.4856], ["C", 0.0, 0.3333, 0.4856], ["Si", 0.1667, 0.6667, 0.4434], ["Si", 0.3333, 0.0, 0.4434], ["Si", 0.1667, 0.1667, 0.4434], ["Si", 0.3333, 0.5, 0.4434], ["Si", 0.5, 0.8333, 0.4434], ["Si", 0.5, 0.3333, 0.4434], ["Si", 0.6667, 0.6667, 0.4434], ["Si", 0.8333, 0.0, 0.4434], ["Si", 0.6667, 0.1667, 0.4434], ["Si", 0.8333, 0.5, 0.4434], ["Si", 0.0, 0.8333, 0.4434], ["Si", 0.0, 0.3333, 0.4434], ["C", 1.0, 0.5, 0.4295], ["C", 0.1667, 0.8333, 0.4295], ["C", 0.0, 0.0, 0.4295], ["C", 0.1667, 0.3333, 0.4295], ["C", 0.3333, 0.6667, 0.4295], ["C", 0.3333, 0.1667, 0.4295], ["C", 0.5, 0.5, 0.4295], ["C", 0.6667, 0.8333, 0.4295], ["C", 0.5, 1.0, 0.4295], ["C", 0.6667, 0.3333, 0.4295], ["C", 0.8333, 0.6667, 0.4295], ["C", 0.8333, 0.1667, 0.4295], ["Si", 1.0, 0.5, 0.3872], ["Si", 0.1667, 0.8333, 0.3872], ["Si", 0.0, 0.0, 0.3872], ["Si", 0.1667, 0.3333, 0.3872], ["Si", 0.3333, 0.6667, 0.3872], ["Si", 0.3333, 0.1667, 0.3872], ["Si", 0.5, 0.5, 0.3872], ["Si", 0.6667, 0.8333, 0.3872], ["Si", 0.5, 1.0, 0.3872], ["Si", 0.6667, 0.3333, 0.3872], ["Si", 0.8333, 0.6667, 0.3872], ["Si", 0.8333, 0.1667, 0.3872], ["C", 0.1667, 0.6667, 0.3731], ["C", 0.3333, 0.0, 0.3731], ["C", 0.1667, 0.1667, 0.3731], ["C", 0.3333, 0.5, 0.3731], ["C", 0.5, 0.8333, 0.3731], ["C", 0.5, 0.3333, 0.3731], ["C", 0.6667, 0.6667, 0.3731], ["C", 0.8333, 0.0, 0.3731], ["C", 0.6667, 0.1667, 0.3731], ["C", 0.8333, 0.5, 0.3731], ["C", 0.0, 0.8333, 0.3731], ["C", 0.0, 0.3333, 0.3731], ["H", 0.1667, 0.6667, 0.3492], ["H", 0.3333, 0.0, 0.3492], ["H", 0.1667, 0.1667, 0.3492], ["H", 0.3333, 0.5, 0.3492], ["H", 0.5, 0.8333, 0.3492], ["H", 0.5, 0.3333, 0.3492], ["H", 0.6667, 0.6667, 0.3492], ["H", 0.8333, 0.0, 0.3492], ["H", 0.6667, 0.1667, 0.3492], ["H", 0.8333, 0.5, 0.3492], ["H", 0.0, 0.8333, 0.3492], ["H", 0.0, 0.3333, 0.3492], ["Si", 0.9964, 0.4953, 0.0001], ["Si", 0.1615, 0.8362, 0.9983], ["Si", 0.998, 0.0014, 0.0021], ["Si", 0.1661, 0.3368, 0.0014], ["Si", 0.3315, 0.6725, 0.9986], ["Si", 0.3283, 0.1666, 0.0018], ["Si", 0.4982, 0.501, 0.0001], ["Si", 0.6661, 0.8346, 0.9986], ["Si", 0.5043, 0.0033, 0.0005], ["Si", 0.6612, 0.3313, 0.0001], ["Si", 0.83, 0.6677, 0.999], ["Si", 0.8359, 0.1701, 0.0006], ["C", 0.1619, 0.6675, 0.0124], ["C", 0.3327, 0.9998, 0.0131], ["C", 0.1653, 0.17, 0.0154], ["C", 0.3328, 0.5048, 0.0133], ["C", 0.4992, 0.8342, 0.0137], ["C", 0.4961, 0.3332, 0.0143], ["C", 0.6645, 0.6678, 0.0137], ["C", 0.8308, 0.001, 0.0141], ["C", 0.6685, 0.1697, 0.0145], ["C", 0.8308, 0.4987, 0.013], ["C", 0.9971, 0.8334, 0.0147], ["C", 0.9997, 0.3347, 0.0152], ["Si", 0.1656, 0.667, 0.0556], ["Si", 0.333, 0.9994, 0.056], ["Si", 0.1666, 0.1674, 0.057], ["Si", 0.3336, 0.5015, 0.056], ["Si", 0.4999, 0.8331, 0.056], ["Si", 0.4994, 0.3334, 0.0565], ["Si", 0.6666, 0.6673, 0.0559], ["Si", 0.8323, 0.9997, 0.0563], ["Si", 0.6671, 0.1673, 0.0565], ["Si", 0.8331, 0.4998, 0.0558], ["Si", 0.9994, 0.8328, 0.0563], ["Si", 0.9996, 0.3336, 0.0569], ["C", 0.1667, 0.5, 0.0702], ["C", 0.3333, 0.8333, 0.0702], ["C", 0.1667, 1.0, 0.0702], ["C", 0.3333, 0.3333, 0.0702], ["C", 0.5, 0.6667, 0.0702], ["C", 0.5, 0.1667, 0.0702], ["C", 0.6667, 0.5, 0.0702], ["C", 0.8333, 0.8333, 0.0702], ["C", 0.6667, 1.0, 0.0702], ["C", 0.8333, 0.3333, 0.0702], ["C", 0.0, 0.6667, 0.0702], ["C", 0.0, 0.1667, 0.0702], ["Si", 0.1667, 0.5, 0.1125], ["Si", 0.3333, 0.8333, 0.1125], ["Si", 0.1667, 1.0, 0.1125], ["Si", 0.3333, 0.3333, 0.1125], ["Si", 0.5, 0.6667, 0.1125], ["Si", 0.5, 0.1667, 0.1125], ["Si", 0.6667, 0.5, 0.1125], ["Si", 0.8333, 0.8333, 0.1125], ["Si", 0.6667, 1.0, 0.1125], ["Si", 0.8333, 0.3333, 0.1125], ["Si", 0.0, 0.6667, 0.1125], ["Si", 0.0, 0.1667, 0.1125], ["C", 0.1667, 0.6667, 0.1266], ["C", 0.3333, 0.0, 0.1266], ["C", 0.1667, 0.1667, 0.1266], ["C", 0.3333, 0.5, 0.1266], ["C", 0.5, 0.8333, 0.1266], ["C", 0.5, 0.3333, 0.1266], ["C", 0.6667, 0.6667, 0.1266], ["C", 0.8333, 0.0, 0.1266], ["C", 0.6667, 0.1667, 0.1266], ["C", 0.8333, 0.5, 0.1266], ["C", 0.0, 0.8333, 0.1266], ["C", 0.0, 0.3333, 0.1266], ["Si", 0.1667, 0.6667, 0.1687], ["Si", 0.3333, 0.0, 0.1687], ["Si", 0.1667, 0.1667, 0.1687], ["Si", 0.3333, 0.5, 0.1687], ["Si", 0.5, 0.8333, 0.1687], ["Si", 0.5, 0.3333, 0.1687], ["Si", 0.6667, 0.6667, 0.1687], ["Si", 0.8333, 0.0, 0.1687], ["Si", 0.6667, 0.1667, 0.1687], ["Si", 0.8333, 0.5, 0.1687], ["Si", 0.0, 0.8333, 0.1687], ["Si", 0.0, 0.3333, 0.1687], ["C", 1.0, 0.5, 0.1827], ["C", 0.1667, 0.8333, 0.1827], ["C", 0.0, 0.0, 0.1827], ["C", 0.1667, 0.3333, 0.1827], ["C", 0.3333, 0.6667, 0.1827], ["C", 0.3333, 0.1667, 0.1827], ["C", 0.5, 0.5, 0.1827], ["C", 0.6667, 0.8333, 0.1827], ["C", 0.5, 1.0, 0.1827], ["C", 0.6667, 0.3333, 0.1827], ["C", 0.8333, 0.6667, 0.1827], ["C", 0.8333, 0.1667, 0.1827], ["Si", 1.0, 0.5, 0.225], ["Si", 0.1667, 0.8333, 0.225], ["Si", 0.0, 0.0, 0.225], ["Si", 0.1667, 0.3333, 0.225], ["Si", 0.3333, 0.6667, 0.225], ["Si", 0.3333, 0.1667, 0.225], ["Si", 0.5, 0.5, 0.225], ["Si", 0.6667, 0.8333, 0.225], ["Si", 0.5, 1.0, 0.225], ["Si", 0.6667, 0.3333, 0.225], ["Si", 0.8333, 0.6667, 0.225], ["Si", 0.8333, 0.1667, 0.225], ["C", 0.1667, 0.6667, 0.2391], ["C", 0.3333, 0.0, 0.2391], ["C", 0.1667, 0.1667, 0.2391], ["C", 0.3333, 0.5, 0.2391], ["C", 0.5, 0.8333, 0.2391], ["C", 0.5, 0.3333, 0.2391], ["C", 0.6667, 0.6667, 0.2391], ["C", 0.8333, 0.0, 0.2391], ["C", 0.6667, 0.1667, 0.2391], ["C", 0.8333, 0.5, 0.2391], ["C", 0.0, 0.8333, 0.2391], ["C", 0.0, 0.3333, 0.2391], ["H", 0.1667, 0.6667, 0.263], ["H", 0.3333, 0.0, 0.263], ["H", 0.1667, 0.1667, 0.263], ["H", 0.3333, 0.5, 0.263], ["H", 0.5, 0.8333, 0.263], ["H", 0.5, 0.3333, 0.263], ["H", 0.6667, 0.6667, 0.263], ["H", 0.8333, 0.0, 0.263], ["H", 0.6667, 0.1667, 0.263], ["H", 0.8333, 0.5, 0.263], ["H", 0.0, 0.8333, 0.263], ["H", 0.0, 0.3333, 0.263], ["Ti", 0.9749, 0.2971, 0.736], ["Si", 0.257, 0.84, 0.7957], ["Si", 0.077, 0.6453, 0.8852], ["O", 0.3083, 0.1568, 0.9641], ["O", 0.0188, 0.0141, 0.9662], ["Si", 0.5885, 0.4871, 0.7209], ["Ti", 0.0563, 0.855, 0.8436], ["O", 0.7148, 0.3885, 0.8705], ["Si", 0.3143, 0.4507, 0.7275], ["N", 0.931, 0.6319, 0.9037], ["O", 0.2577, 0.2947, 0.7111], ["O", 0.0123, 0.1633, 0.753], ["O", 0.4562, 0.5159, 0.8081], ["O", 0.6256, 0.0459, 0.7965], ["Ti", 0.0849, 0.1397, 0.8882], ["O", 0.9945, 0.4748, 0.9613], ["O", 0.4787, 0.1193, 0.6922], ["N", 0.6921, 0.8481, 0.6496], ["O", 0.9766, 0.0439, 0.8054], ["O", 0.7762, 0.6735, 0.785], ["O", 0.0748, 0.2727, 0.8526], ["Ti", 0.6206, 0.6697, 0.9365], ["O", 0.0207, 0.2627, 0.6918], ["O", 0.2426, 0.169, 0.7803], ["O", 0.8349, 0.1698, 0.6491], ["O", 0.8502, 0.9272, 0.7056], ["O", 0.3446, 0.1894, 0.6508], ["O", 0.334, 0.0111, 0.803], ["O", 0.962, 0.6148, 0.759], ["O", 0.8279, 0.6565, 0.6478], ["O", 0.5444, 0.2451, 0.7833], ["Si", 0.9032, 0.3103, 0.6767], ["Ti", 0.0438, 0.6617, 0.6788], ["N", 0.9735, 0.4682, 0.6544], ["Ti", 0.6847, 0.6778, 0.6655], ["N", 0.7683, 0.1841, 0.7009], ["Ti", 0.1462, 0.4487, 0.8769], ["Si", 0.5874, 0.0766, 0.7088], ["O", 0.8646, 0.7476, 0.8526], ["Si", 0.3552, 0.5244, 0.6619], ["O", 0.1232, 0.0277, 0.7021], ["Ti", 0.741, 0.8195, 0.8642], ["N", 0.8888, 0.0092, 0.8701], ["O", 0.9658, 0.7464, 0.704], ["Si", 0.9489, 0.7456, 0.7772], ["N", 0.6689, 0.099, 0.9051], ["Si", 0.4945, 0.2479, 0.6714], ["N", 0.5515, 0.9103, 0.6945], ["N", 0.0029, 0.9027, 0.7559], ["N", 0.6669, 0.8405, 0.9598], ["Si", 0.9793, 0.8946, 0.7171], ["O", 0.4972, 0.4922, 0.9635], ["O", 0.1282, 0.7945, 0.6481], ["Si", 0.8481, 0.4556, 0.7432], ["Si", 0.4827, 0.034, 0.9029], ["Si", 0.5462, 0.8753, 0.8073], ["N", 0.1773, 0.4671, 0.7433], ["Si", 0.3391, 0.7031, 0.926], ["O", 0.2492, 0.7802, 0.7621], ["Ti", 0.1405, 0.1788, 0.6815], ["O", 0.6332, 0.3147, 0.9637], ["O", 0.6974, 0.4493, 0.7379], ["N", 0.4397, 0.1626, 0.9124], ["O", 0.5561, 0.0728, 0.7438], ["N", 0.8534, 0.1827, 0.9616], ["Si", 0.1517, 0.0082, 0.9487], ["Ti", 0.6865, 0.0255, 0.9431], ["Ti", 0.3464, 0.1626, 0.8683], ["O", 0.215, 0.3656, 0.649], ["O", 0.0396, 0.3003, 0.9119], ["Ti", 0.9174, 0.1229, 0.8364], ["O", 0.6007, 0.5791, 0.8603], ["Ti", 0.1564, 0.6322, 0.7341], ["O", 0.3142, 0.5375, 0.858], ["O", 0.6348, 0.8644, 0.8364], ["N", 0.5067, 0.5273, 0.6483], ["Ti", 0.739, 0.5578, 0.885], ["O", 0.5161, 0.371, 0.6944], ["N", 0.8187, 0.3016, 0.7621], ["O", 0.3241, 0.6874, 0.9624], ["O", 0.1559, 0.7994, 0.8674], ["O", 0.3988, 0.8703, 0.9148], ["N", 0.8259, 0.6601, 0.9609], ["O", 0.5358, 0.0166, 0.9645], ["O", 0.3671, 0.5535, 0.6971], ["Ti", 0.4218, 0.4515, 0.8471], ["N", 0.1273, 0.0436, 0.9138], ["Ti", 0.4969, 0.312, 0.9389], ["O", 0.6762, 0.6433, 0.7047], ["Si", 0.3831, 0.18, 0.799], ["O", 0.6108, 0.481, 0.916], ["N", 0.2343, 0.7334, 0.6969], ["Ti", 0.5782, 0.6195, 0.78], ["O", 0.4577, 0.6546, 0.9183], ["O", 0.4784, 0.0647, 0.8655], ["N", 0.1465, 0.849, 0.9596], ["O", 0.5692, 0.7841, 0.7806], ["O", 0.7343, 0.755, 0.9029], ["Si", 0.3906, 0.8149, 0.6737], ["Si", 0.0654, 0.0721, 0.774], ["O", 0.7956, 0.1986, 0.8405], ["Ti", 0.6848, 0.2055, 0.8685], ["N", 0.3496, 0.6711, 0.6491], ["Si", 0.6413, 0.1704, 0.7727], ["N", 0.9619, 0.4741, 0.7137], ["O", 0.1548, 0.0492, 0.8547], ["O", 0.6333, 0.3096, 0.6489], ["N", 0.4129, 0.2653, 0.833], ["N", 0.1806, 0.6051, 0.908], ["O", 0.0315, 0.5128, 0.861], ["N", 0.4739, 0.4987, 0.7456], ["N", 0.0764, 0.7885, 0.8056], ["O", 0.4344, 0.9445, 0.6476], ["Si", 0.0103, 0.3249, 0.9469], ["O", 0.1524, 0.3443, 0.9648], ["Ti", 0.9776, 0.6569, 0.9441], ["Ti", 0.7508, 0.9884, 0.6815], ["O", 0.3719, 0.8046, 0.8134], ["O", 0.0241, 0.0531, 0.6487], ["O", 0.3066, 0.3028, 0.8823]]}, "structure_after_r2scan": {"lattice_angstrom": [[9.228, 5.328, 0.0], [-9.228, 5.328, 0.0], [0.0, 0.0, 44.766]], "sites_fractional": [["Si", 0.9975, 0.4933, 0.6149], ["Si", 0.1618, 0.8291, 0.6122], ["Si", 0.0046, 0.0095, 0.6129], ["Si", 0.1762, 0.3398, 0.6114], ["Si", 0.3378, 0.6713, 0.6109], ["Si", 0.3361, 0.1707, 0.6126], ["Si", 0.5059, 0.5064, 0.6103], ["Si", 0.6729, 0.8383, 0.6112], ["Si", 0.4899, 0.9898, 0.6124], ["Si", 0.6628, 0.3291, 0.6121], ["Si", 0.836, 0.666, 0.6108], ["Si", 0.8354, 0.167, 0.6119], ["C", 0.1652, 0.6638, 0.5987], ["C", 0.3297, 0.0007, 0.5988], ["C", 0.1726, 0.1718, 0.5982], ["C", 0.3371, 0.5043, 0.5968], ["C", 0.5037, 0.835, 0.5971], ["C", 0.501, 0.335, 0.5979], ["C", 0.672, 0.6704, 0.5969], ["C", 0.8376, 0.0044, 0.5975], ["C", 0.6636, 0.1621, 0.5994], ["C", 0.8331, 0.4961, 0.5989], ["C", 0.0003, 0.8375, 0.5986], ["C", 0.004, 0.3332, 0.599], ["Si", 0.1657, 0.6653, 0.5564], ["Si", 0.3323, 0.0002, 0.5562], ["Si", 0.1679, 0.1675, 0.556], ["Si", 0.3337, 0.5007, 0.5553], ["Si", 0.5009, 0.8338, 0.5555], ["Si", 0.4999, 0.3334, 0.5558], ["Si", 0.6676, 0.6675, 0.5554], ["Si", 0.8341, 0.0007, 0.5558], ["Si", 0.6657, 0.165, 0.5565], ["Si", 0.8334, 0.4989, 0.5563], ["Si", 0.9999, 0.8345, 0.5562], ["Si", 0.0011, 0.3337, 0.5563], ["C", 0.1667, 0.5, 0.542], ["C", 0.3333, 0.8333, 0.542], ["C", 0.1667, 1.0, 0.542], ["C", 0.3333, 0.3333, 0.542], ["C", 0.5, 0.6667, 0.542], ["C", 0.5, 0.1667, 0.542], ["C", 0.6667, 0.5, 0.542], ["C", 0.8333, 0.8333, 0.542], ["C", 0.6667, 1.0, 0.542], ["C", 0.8333, 0.3333, 0.542], ["C", 0.0, 0.6667, 0.542], ["C", 0.0, 0.1667, 0.542], ["Si", 0.1667, 0.5, 0.4997], ["Si", 0.3333, 0.8333, 0.4997], ["Si", 0.1667, 1.0, 0.4997], ["Si", 0.3333, 0.3333, 0.4997], ["Si", 0.5, 0.6667, 0.4997], ["Si", 0.5, 0.1667, 0.4997], ["Si", 0.6667, 0.5, 0.4997], ["Si", 0.8333, 0.8333, 0.4997], ["Si", 0.6667, 1.0, 0.4997], ["Si", 0.8333, 0.3333, 0.4997], ["Si", 0.0, 0.6667, 0.4997], ["Si", 0.0, 0.1667, 0.4997], ["C", 0.1667, 0.6667, 0.4856], ["C", 0.3333, 0.0, 0.4856], ["C", 0.1667, 0.1667, 0.4856], ["C", 0.3333, 0.5, 0.4856], ["C", 0.5, 0.8333, 0.4856], ["C", 0.5, 0.3333, 0.4856], ["C", 0.6667, 0.6667, 0.4856], ["C", 0.8333, 0.0, 0.4856], ["C", 0.6667, 0.1667, 0.4856], ["C", 0.8333, 0.5, 0.4856], ["C", 0.0, 0.8333, 0.4856], ["C", 0.0, 0.3333, 0.4856], ["Si", 0.1667, 0.6667, 0.4434], ["Si", 0.3333, 0.0, 0.4434], ["Si", 0.1667, 0.1667, 0.4434], ["Si", 0.3333, 0.5, 0.4434], ["Si", 0.5, 0.8333, 0.4434], ["Si", 0.5, 0.3333, 0.4434], ["Si", 0.6667, 0.6667, 0.4434], ["Si", 0.8333, 0.0, 0.4434], ["Si", 0.6667, 0.1667, 0.4434], ["Si", 0.8333, 0.5, 0.4434], ["Si", 0.0, 0.8333, 0.4434], ["Si", 0.0, 0.3333, 0.4434], ["C", 1.0, 0.5, 0.4295], ["C", 0.1667, 0.8333, 0.4295], ["C", 0.0, 0.0, 0.4295], ["C", 0.1667, 0.3333, 0.4295], ["C", 0.3333, 0.6667, 0.4295], ["C", 0.3333, 0.1667, 0.4295], ["C", 0.5, 0.5, 0.4295], ["C", 0.6667, 0.8333, 0.4295], ["C", 0.5, 1.0, 0.4295], ["C", 0.6667, 0.3333, 0.4295], ["C", 0.8333, 0.6667, 0.4295], ["C", 0.8333, 0.1667, 0.4295], ["Si", 1.0, 0.5, 0.3872], ["Si", 0.1667, 0.8333, 0.3872], ["Si", 0.0, 0.0, 0.3872], ["Si", 0.1667, 0.3333, 0.3872], ["Si", 0.3333, 0.6667, 0.3872], ["Si", 0.3333, 0.1667, 0.3872], ["Si", 0.5, 0.5, 0.3872], ["Si", 0.6667, 0.8333, 0.3872], ["Si", 0.5, 1.0, 0.3872], ["Si", 0.6667, 0.3333, 0.3872], ["Si", 0.8333, 0.6667, 0.3872], ["Si", 0.8333, 0.1667, 0.3872], ["C", 0.1667, 0.6667, 0.3731], ["C", 0.3333, 0.0, 0.3731], ["C", 0.1667, 0.1667, 0.3731], ["C", 0.3333, 0.5, 0.3731], ["C", 0.5, 0.8333, 0.3731], ["C", 0.5, 0.3333, 0.3731], ["C", 0.6667, 0.6667, 0.3731], ["C", 0.8333, 0.0, 0.3731], ["C", 0.6667, 0.1667, 0.3731], ["C", 0.8333, 0.5, 0.3731], ["C", 0.0, 0.8333, 0.3731], ["C", 0.0, 0.3333, 0.3731], ["H", 0.1667, 0.6667, 0.3492], ["H", 0.3333, 0.0, 0.3492], ["H", 0.1667, 0.1667, 0.3492], ["H", 0.3333, 0.5, 0.3492], ["H", 0.5, 0.8333, 0.3492], ["H", 0.5, 0.3333, 0.3492], ["H", 0.6667, 0.6667, 0.3492], ["H", 0.8333, 0.0, 0.3492], ["H", 0.6667, 0.1667, 0.3492], ["H", 0.8333, 0.5, 0.3492], ["H", 0.0, 0.8333, 0.3492], ["H", 0.0, 0.3333, 0.3492], ["Si", 0.9961, 0.493, 0.0011], ["Si", 0.1613, 0.8323, 0.9987], ["Si", 0.9983, 0.999, 0.0018], ["Si", 0.1647, 0.3338, 0.0009], ["Si", 0.3314, 0.6679, 0.998], ["Si", 0.3284, 0.1634, 0.001], ["Si", 0.4982, 0.4979, 0.9997], ["Si", 0.6659, 0.829, 0.9992], ["Si", 0.5042, 0.999, 0.0003], ["Si", 0.6606, 0.3276, 0.0], ["Si", 0.8294, 0.6649, 0.9993], ["Si", 0.8339, 0.1666, 0.0019], ["C", 0.163, 0.6647, 0.0125], ["C", 0.3331, 0.9976, 0.0128], ["C", 0.1656, 0.1678, 0.0149], ["C", 0.3324, 0.5012, 0.0129], ["C", 0.4982, 0.83, 0.0136], ["C", 0.4955, 0.3302, 0.014], ["C", 0.664, 0.6635, 0.0141], ["C", 0.8307, 0.9975, 0.0144], ["C", 0.6663, 0.1662, 0.0149], ["C", 0.8301, 0.4962, 0.0132], ["C", 0.9967, 0.8311, 0.0148], ["C", 0.9996, 0.3323, 0.0157], ["Si", 0.166, 0.6666, 0.0556], ["Si", 0.3332, 0.9992, 0.0558], ["Si", 0.1668, 0.1673, 0.0566], ["Si", 0.3335, 0.5007, 0.0557], ["Si", 0.4996, 0.8322, 0.0558], ["Si", 0.499, 0.3327, 0.0562], ["Si", 0.6664, 0.6665, 0.0561], ["Si", 0.8324, 0.9989, 0.0564], ["Si", 0.6666, 0.1667, 0.0566], ["Si", 0.8327, 0.4992, 0.0559], ["Si", 0.999, 0.8324, 0.0563], ["Si", 0.9998, 0.3332, 0.0571], ["C", 0.1667, 0.5, 0.0702], ["C", 0.3333, 0.8333, 0.0702], ["C", 0.1667, 1.0, 0.0702], ["C", 0.3333, 0.3333, 0.0702], ["C", 0.5, 0.6667, 0.0702], ["C", 0.5, 0.1667, 0.0702], ["C", 0.6667, 0.5, 0.0702], ["C", 0.8333, 0.8333, 0.0702], ["C", 0.6667, 1.0, 0.0702], ["C", 0.8333, 0.3333, 0.0702], ["C", 0.0, 0.6667, 0.0702], ["C", 0.0, 0.1667, 0.0702], ["Si", 0.1667, 0.5, 0.1125], ["Si", 0.3333, 0.8333, 0.1125], ["Si", 0.1667, 1.0, 0.1125], ["Si", 0.3333, 0.3333, 0.1125], ["Si", 0.5, 0.6667, 0.1125], ["Si", 0.5, 0.1667, 0.1125], ["Si", 0.6667, 0.5, 0.1125], ["Si", 0.8333, 0.8333, 0.1125], ["Si", 0.6667, 1.0, 0.1125], ["Si", 0.8333, 0.3333, 0.1125], ["Si", 0.0, 0.6667, 0.1125], ["Si", 0.0, 0.1667, 0.1125], ["C", 0.1667, 0.6667, 0.1266], ["C", 0.3333, 0.0, 0.1266], ["C", 0.1667, 0.1667, 0.1266], ["C", 0.3333, 0.5, 0.1266], ["C", 0.5, 0.8333, 0.1266], ["C", 0.5, 0.3333, 0.1266], ["C", 0.6667, 0.6667, 0.1266], ["C", 0.8333, 0.0, 0.1266], ["C", 0.6667, 0.1667, 0.1266], ["C", 0.8333, 0.5, 0.1266], ["C", 0.0, 0.8333, 0.1266], ["C", 0.0, 0.3333, 0.1266], ["Si", 0.1667, 0.6667, 0.1687], ["Si", 0.3333, 0.0, 0.1687], ["Si", 0.1667, 0.1667, 0.1687], ["Si", 0.3333, 0.5, 0.1687], ["Si", 0.5, 0.8333, 0.1687], ["Si", 0.5, 0.3333, 0.1687], ["Si", 0.6667, 0.6667, 0.1687], ["Si", 0.8333, 0.0, 0.1687], ["Si", 0.6667, 0.1667, 0.1687], ["Si", 0.8333, 0.5, 0.1687], ["Si", 0.0, 0.8333, 0.1687], ["Si", 0.0, 0.3333, 0.1687], ["C", 1.0, 0.5, 0.1827], ["C", 0.1667, 0.8333, 0.1827], ["C", 0.0, 0.0, 0.1827], ["C", 0.1667, 0.3333, 0.1827], ["C", 0.3333, 0.6667, 0.1827], ["C", 0.3333, 0.1667, 0.1827], ["C", 0.5, 0.5, 0.1827], ["C", 0.6667, 0.8333, 0.1827], ["C", 0.5, 1.0, 0.1827], ["C", 0.6667, 0.3333, 0.1827], ["C", 0.8333, 0.6667, 0.1827], ["C", 0.8333, 0.1667, 0.1827], ["Si", 1.0, 0.5, 0.225], ["Si", 0.1667, 0.8333, 0.225], ["Si", 0.0, 0.0, 0.225], ["Si", 0.1667, 0.3333, 0.225], ["Si", 0.3333, 0.6667, 0.225], ["Si", 0.3333, 0.1667, 0.225], ["Si", 0.5, 0.5, 0.225], ["Si", 0.6667, 0.8333, 0.225], ["Si", 0.5, 1.0, 0.225], ["Si", 0.6667, 0.3333, 0.225], ["Si", 0.8333, 0.6667, 0.225], ["Si", 0.8333, 0.1667, 0.225], ["C", 0.1667, 0.6667, 0.2391], ["C", 0.3333, 0.0, 0.2391], ["C", 0.1667, 0.1667, 0.2391], ["C", 0.3333, 0.5, 0.2391], ["C", 0.5, 0.8333, 0.2391], ["C", 0.5, 0.3333, 0.2391], ["C", 0.6667, 0.6667, 0.2391], ["C", 0.8333, 0.0, 0.2391], ["C", 0.6667, 0.1667, 0.2391], ["C", 0.8333, 0.5, 0.2391], ["C", 0.0, 0.8333, 0.2391], ["C", 0.0, 0.3333, 0.2391], ["H", 0.1667, 0.6667, 0.263], ["H", 0.3333, 0.0, 0.263], ["H", 0.1667, 0.1667, 0.263], ["H", 0.3333, 0.5, 0.263], ["H", 0.5, 0.8333, 0.263], ["H", 0.5, 0.3333, 0.263], ["H", 0.6667, 0.6667, 0.263], ["H", 0.8333, 0.0, 0.263], ["H", 0.6667, 0.1667, 0.263], ["H", 0.8333, 0.5, 0.263], ["H", 0.0, 0.8333, 0.263], ["H", 0.0, 0.3333, 0.263], ["Ti", 0.9902, 0.2936, 0.7344], ["Si", 0.2789, 0.8387, 0.7946], ["Si", 0.071, 0.6113, 0.886], ["O", 0.3089, 0.1493, 0.9631], ["O", 0.02, 0.0091, 0.9658], ["Si", 0.6002, 0.4889, 0.7203], ["Ti", 0.0508, 0.8262, 0.8438], ["O", 0.695, 0.3488, 0.8697], ["Si", 0.3245, 0.4454, 0.727], ["N", 0.9255, 0.5969, 0.9051], ["O", 0.268, 0.2912, 0.7099], ["O", 0.0268, 0.1564, 0.7488], ["O", 0.4837, 0.5359, 0.8078], ["O", 0.6526, 0.0547, 0.7956], ["Ti", 0.127, 0.0952, 0.879], ["O", 0.9908, 0.4735, 0.9625], ["O", 0.484, 0.1197, 0.693], ["N", 0.699, 0.8494, 0.6493], ["O", 0.0076, 0.0605, 0.8016], ["O", 0.7984, 0.6783, 0.7841], ["O", 0.06, 0.2168, 0.8592], ["Ti", 0.6296, 0.6602, 0.9363], ["O", 0.0287, 0.2621, 0.6908], ["O", 0.2642, 0.1708, 0.7745], ["O", 0.8415, 0.1716, 0.6489], ["O", 0.861, 0.9256, 0.7036], ["O", 0.3474, 0.189, 0.6511], ["O", 0.3574, 0.012, 0.7968], ["O", 0.9813, 0.6147, 0.757], ["O", 0.8296, 0.6559, 0.6475], ["O", 0.5657, 0.2494, 0.7788], ["Si", 0.913, 0.3183, 0.6773], ["Ti", 0.053, 0.6626, 0.6774], ["N", 0.981, 0.4711, 0.6537], ["Ti", 0.6895, 0.6794, 0.6657], ["N", 0.7748, 0.1847, 0.6999], ["Ti", 0.129, 0.4087, 0.8791], ["Si", 0.5957, 0.0751, 0.7079], ["O", 0.8568, 0.6766, 0.8519], ["Si", 0.3598, 0.5242, 0.6618], ["O", 0.1343, 0.0232, 0.6999], ["Ti", 0.7498, 0.7728, 0.8612], ["N", 0.9406, 0.9391, 0.8578], ["O", 0.9683, 0.7392, 0.7027], ["Si", 0.9699, 0.7464, 0.7755], ["N", 0.6765, 0.0646, 0.9058], ["Si", 0.4988, 0.2459, 0.6714], ["N", 0.5608, 0.9115, 0.6932], ["N", 0.0214, 0.901, 0.7536], ["N", 0.6725, 0.829, 0.9604], ["Si", 0.9894, 0.8918, 0.715], ["O", 0.5037, 0.4927, 0.9632], ["O", 0.1341, 0.7978, 0.6479], ["Si", 0.8628, 0.4559, 0.7412], ["Si", 0.4945, 0.0157, 0.9025], ["Si", 0.5762, 0.884, 0.8056], ["N", 0.1855, 0.4605, 0.7424], ["Si", 0.3436, 0.6889, 0.9251], ["O", 0.2671, 0.7674, 0.7621], ["Ti", 0.1488, 0.1759, 0.6801], ["O", 0.6349, 0.3081, 0.9638], ["O", 0.7167, 0.4593, 0.7364], ["N", 0.462, 0.151, 0.9116], ["O", 0.5718, 0.0639, 0.7433], ["N", 0.8492, 0.1769, 0.9635], ["Si", 0.1501, 0.9978, 0.9487], ["Ti", 0.6937, 0.0118, 0.9451], ["Ti", 0.4049, 0.1654, 0.8619], ["O", 0.2198, 0.3658, 0.6487], ["O", 0.0053, 0.2986, 0.9133], ["Ti", 0.9166, 0.0743, 0.8348], ["O", 0.5978, 0.5593, 0.8612], ["Ti", 0.1694, 0.6292, 0.7331], ["O", 0.2912, 0.4835, 0.8559], ["O", 0.68, 0.8758, 0.8331], ["N", 0.5116, 0.5292, 0.6483], ["Ti", 0.7407, 0.5243, 0.8844], ["O", 0.5294, 0.3747, 0.6937], ["N", 0.8357, 0.3041, 0.7601], ["O", 0.3244, 0.6771, 0.9617], ["O", 0.1418, 0.7569, 0.866], ["O", 0.3929, 0.8536, 0.9135], ["N", 0.8233, 0.654, 0.9609], ["O", 0.5389, 0.0051, 0.9643], ["O", 0.3724, 0.5513, 0.6972], ["Ti", 0.4251, 0.4374, 0.8439], ["N", 0.1309, 0.0209, 0.913], ["Ti", 0.4982, 0.2944, 0.9375], ["O", 0.68, 0.6479, 0.7052], ["Si", 0.4029, 0.1797, 0.7932], ["O", 0.6111, 0.4669, 0.9156], ["N", 0.2422, 0.7351, 0.6965], ["Ti", 0.6001, 0.626, 0.7781], ["O", 0.4699, 0.6505, 0.9179], ["O", 0.5086, 0.0504, 0.8648], ["N", 0.1438, 0.8392, 0.9601], ["O", 0.5947, 0.7929, 0.7781], ["O", 0.7464, 0.7468, 0.9008], ["Si", 0.3987, 0.8168, 0.6732], ["Si", 0.0874, 0.0727, 0.7696], ["O", 0.812, 0.1699, 0.8424], ["Ti", 0.717, 0.188, 0.8715], ["N", 0.3539, 0.6707, 0.6491], ["Si", 0.6618, 0.1718, 0.7704], ["N", 0.9716, 0.4693, 0.7114], ["O", 0.2172, 0.0184, 0.8536], ["O", 0.6349, 0.3051, 0.6485], ["N", 0.431, 0.2659, 0.8267], ["N", 0.1895, 0.584, 0.9062], ["O", 0.0129, 0.4685, 0.8634], ["N", 0.4835, 0.4937, 0.7457], ["N", 0.0959, 0.7884, 0.8044], ["O", 0.4379, 0.9454, 0.6472], ["Si", 0.9991, 0.3209, 0.9483], ["O", 0.1458, 0.3402, 0.9644], ["Ti", 0.9752, 0.6496, 0.9449], ["Ti", 0.7636, 0.9937, 0.6801], ["O", 0.4021, 0.814, 0.8129], ["O", 0.0259, 0.0523, 0.6483], ["O", 0.33, 0.2726, 0.8786]]}, "definitions": "The barrier for holes is the channel's valence edge less the insulator's, and that for electrons is the insulator's conduction edge less the channel's. By our own rule, the glass's valence edge passes over one filled level for every 20 anions, which in oxides usually puts it 0.2 to 0.7 eV under the highest, and with nitrogen can put it further. Its conduction edge passes over up to as many empty levels that are spread over fewer than ten atoms.", "run_times": ["r²SCAN and HSE06 on the channel's crystal (8 atoms): 8 s on 16 vCPUs (Intel Xeon).", "melt, quench and vibrations of the glass with PET-MAD, 6 runs (115 atoms): 1,496 to 3,101 s each on 4 vCPUs (AMD EPYC).", "r²SCAN relaxation of the glass in the DFT code, 6 runs (115 atoms): 349 to 1,073 s each on 16 vCPUs (Intel Xeon).", "levels of the glass in the DFT code, once with HSE06 and twice with dielectric-dependent PBE0, 6 runs (115 atoms): 582 to 804 s each on 16 vCPUs (Intel Xeon).", "melt and quench of the insulator on the channel with PET-MAD, 10 runs (288 atoms): 1,147 to 1,792 s each on 16 vCPUs (AMD EPYC).", "r²SCAN relaxation of the stack in the DFT code, 10 runs (384 atoms): 195 to 836 s each on 16 vCPUs (Intel Xeon)."]}